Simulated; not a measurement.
{"formula": "CuInTe2", "space_group": "I-42d", "property": "relaxed structure and ground state", "method": {"name": "B3LYP", "program": "dft", "in_general": "The crystal is relaxed with density functional theory in a plane-wave PAW code, using B3LYP, a hybrid functional that was fitted to molecules, with a fifth of exact exchange, with spin. DFT starts from a learned potential's guess (PET-MAD or PET-OMat) where that lies near the starting structure, and from the starting structure too where the guess goes far. A few collinear magnetic orders are tried wherever a moment survives, and the relaxation keeps the starting symmetry unless such an order lowers it. All this is at 0 K, for perfectly ordered crystals, without zero-point energy, spin–orbit coupling, a Hubbard U or long-range dispersion forces. Here r²SCAN relaxes each crystal first and searches its magnetic orders. B3LYP then relaxes it again on a coarser k-mesh, and its energy is corrected to the usual mesh by the change that r²SCAN shows between the two. In HSE06, where we tested it, that leaves an error of about 2 meV per atom in an insulator, and up to 20 in a metal. Where both functionals give a crystal no moments and a gap of over 0.15 eV, and r²SCAN shows that the coarser mesh displaces its structure, that is corrected in the same way.", "caveats": ["Spin–orbit coupling, which is left out, may narrow this gap. In our tests on 257 tellurides, pooled over methods from PBE and r²SCAN to hybrids and G₀W₀, it took 0.2 eV off the gap in the median, and up to 0.6."]}, "structure": {"cell": {"a": 6.368, "c": 12.767}, "sites": [["Cu", "4a", 0, 0, 0], ["In", "4b", 0, 0, 0.5], ["Te", "8d", 0.2247, 0.25, 0.125]], "relaxed_in": "B3LYP", "starting_structure": "a measured one from the Crystallography Open Database", "before_relaxation": {"space_group": "I-42d", "cell": {"a": 6.167, "c": 12.34}, "sites": [["Cu", "4a", 0, 0, 0], ["In", "4b", 0, 0, 0.5], ["Te", "8d", 0.225, 0.25, 0.125]]}}, "values": {"volume_Å3_per_atom": 32.36, "density_g_per_cm3": 5.56, "formation_energy_eV_per_atom": -0.467, "band_gap_eV": 1.05, "least_direct_gap_eV": 1.05, "magnetic_order": "none"}, "measured": ["Measured at an unlisted temperature: a = 6.167 Å and c = 12.340 Å (Hahn et al., Zeitschrift für anorganische und allgemeine Chemie 271, 153, 1953; COD 1542207). The relaxed volume is 10.3% larger. In the measured cell, the relaxed fractional coordinates put every atom within 0.01 Å of its measured place."], "notes_on_the_results": {"notes": ["Relaxed CuInTe₂: space group I-42d, 8 atoms in the primitive cell, 32.36 Å³ per atom, 5.56 g/cm³", "Neighbours: Cu has 4 Te at 2.67 Å [CuTe₄ tetrahedron]. In has 4 Te at 2.86 Å [InTe₄ tetrahedron]. Te has 2 Cu at 2.67 Å and 2 In at 2.86 Å.", "Formation energy: −0.467 eV per atom, from fcc Cu (space group Fm-3m), tetragonal In (space group I4/mmm) and trigonal Te (space group P3_121).", "Magnetism: no moments. No lower state with moments came from a search in r²SCAN, or from a start with high spins in B3LYP.", "r²SCAN had relaxed the crystal to 30.31 Å³ per atom.", "Band gap (B3LYP): 1.05 eV, direct, at Γ. Spin–orbit coupling, which is left out, may narrow this gap. In our tests on 257 tellurides, pooled over methods from PBE and r²SCAN to hybrids and G₀W₀, it took 0.2 eV off the gap in the median, and up to 0.6. On this structure r²SCAN's gap is 0.29 eV, and direct."]}, "run_times": {"this_calculation": ["r²SCAN single point, 5 runs (8 atoms): from 6 s (32 k-points) to 28 s (36 k-points, spin-polarised) on 4 vCPUs (Intel Xeon), summing to 79 s.", "r²SCAN relaxation (8 atoms, 75 k-points, 4 steps): 31 s on 16 vCPUs (Intel Xeon).", "B3LYP single point, 5 runs (8 atoms): from 30 s (32 k-points) to 2.6 min (32 k-points, spin-polarised) on 16 vCPUs, summing to 7.6 min.", "PBEsol+U single point (8 atoms, 16 k-points, spin-polarised): 7 s on 4 vCPUs (Intel Xeon).", "B3LYP relaxation (8 atoms, 32 k-points, 5 steps): 3.5 min on 16 vCPUs (Intel Xeon).", "r²SCAN single point with band energies, 3 runs (8 atoms, 5×5×5 k-mesh): from 11 s (bands at 3 k-points) to 28 s (bands at 61 k-points) on 4 vCPUs (Intel Xeon), summing to 50 s.", "Together these used 3.3 vCPU-hours."]}}